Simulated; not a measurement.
{"material": "amorphous SiO₂/largely crystalline HfO₂ with an oxide layer of 75% Gd and 25% Be", "family": "dipole layers between amorphous silica and largely crystalline hafnia", "design": {"dopant": "Be", "codopant": "Gd", "share": 75}, "added_cations_1e14_per_cm2": {"Be": 1.81, "Gd": 5.44}, "method": "Learned potentials made this structure. NEP89 quenched the two films, and PET-MAD relaxed them, and then, with every mass set to 25 u, melted the middle of the stack at 5000 K, held it at 3200 K for 4.5 ps, cooled it to 1400 K in 9 ps and then to 100 K, and relaxed it. r²SCAN in VASP at 420 eV (PAW, Γ point, dipole correction) then relaxed it for up to 12 steps, towards 0.12 eV/Å. Atoms tagged 0 stayed where the potentials put them, and those tagged 2 moved as one body. A threshold shift is the vacuum step of a blank, which is the same stack with a layer of HfO₂, less this stack's. The learned potential is poor for open 4f shells, so it melted Y in place of Gd, and only the DFT relaxation tells the two apart. There Gd is trivalent, with its 4f electrons held in the core, so their levels are left out of the gap. Our DFT code has no PAW file of Eu, Gd or Yb with 4f in the core, so VASP calculated these cells. The undoped ones are our DFT code's.", "check_against_measurements": "This method missed its check: for six elements, differences between mean shifts were 0.32 V off, where 0.25 was allowed and predicting no change gives 0.44. That supports a large change's direction, and not its size. The other quantities are unchecked. No measured shift was compared for Be. Measured with Gd alone, in other stacks: about −0.35 V from a cap of unknown dose, though +0.11 V without the gate's silicon overlayer (Caraveo-Frescas et al., Applied Physics Letters, 2012).", "limits": "There is no silicon channel, gate metal or fixed charge, and the layer was put at the interface by hand. The potentials have no explicit long-range electrostatics. PET-MAD's energies favour large dipoles more than r²SCAN's do, so it probably exaggerates differences between layers. The slab's free faces can set its gap. The melt's height is fixed by an assumed volume for each oxide, which the added thickness mostly repeats.", "note": "This is one small glass. Its step scatters from glass to glass by 0.6 to 1.2 V, depending on the layer, so only the mean of many is a prediction. A state's shares are of its weight inside VASP's PAW spheres, and another division would give other shares.", "zero_of_the_shifts": "The blank only adds HfO₂ to HfO₂, which should shift nothing, yet its vacuum step lies 0.26 ± 0.05 V from that of the stack with no layer, for an unknown cause. So the zero of these shifts is unsure by about that much, and those from the blank were mostly more negative than the measured ones.", "threshold_shift_of_all_cells_V": {"mean": -0.339, "standard_error": 0.062, "cells": 125, "mean_from_the_stack_with_no_layer": -0.072}, "r2SCAN": {"vacuum_step_hafnia_less_silica_eV": -1.402, "slab_gap_eV": 4.138, "highest_filled_state_shares": {"O": 0.9, "Si": 0.0, "Hf": 0.07, "Gd": 0.03, "Be": 0.0}, "lowest_empty_state_shares": {"O": 0.18, "Si": 0.01, "Hf": 0.65, "Gd": 0.15, "Be": 0.0}, "threshold_shift_V": 0.395, "largest_force_left_eV_per_angstrom": 0.292, "dopants": {"Be": {"effective_coordination_number": 3.45, "oxygen_bond_angstrom": 1.606, "share_of_its_oxygens_on_Si": 0.43, "share_of_its_oxygens_on_Hf": 0.57}, "Gd": {"effective_coordination_number": 5.67, "oxygen_bond_angstrom": 2.3, "share_of_its_oxygens_on_Si": 0.39, "share_of_its_oxygens_on_Hf": 0.61}}, "Si_O_Si_bridges": 42, "oxygens_on_one_Si": 12, "O_O_bonds": 0}, "structure_from_the_learned_potentials": {"cell_angstrom": [10.5, 10.5, 29.0], "elements": "O Si O Si O O O O O O Si O Si O O O O Si O Si O O O Si O O Si O O O O Si Si Si O O Si O Si O O O O O O O Si Si Si O Si O Si Si O Si O O O O Si O Si Si O O O O O O Si O O Hf O O Hf Hf Hf Hf O Hf O O Hf O Hf Hf Hf Hf O Hf O O O Hf O O Hf Hf O O O O O O O O O O O Hf Hf O O O O O Hf O Hf Hf O Hf Hf O O O Hf O O O O O O O Hf O O O O O O O O O O Gd O O Be O Gd Gd Gd O O Gd Gd O O O Be", "tags": "0111001110100100101001000110011000001110001100011101000001111011111110112112122221121222211112211221122221221212112122212112111222211211111212111111111111111111111", "positions_angstrom": [[3.092, 1.121, 7.64], [8.819, 9.143, 13.461], [5.273, 5.825, 9.939], [5.792, 9.085, 10.9], [2.183, 6.984, 5.849], [3.866, 6.94, 7.89], [1.705, 1.984, 9.866], [1.895, 8.067, 10.689], [2.379, 0.151, 11.65], [9.058, 6.115, 8.558], [2.659, 9.481, 10.535], [5.565, 9.463, 7.482], [1.804, 0.98, 8.606], [0.058, 6.292, 10.586], [3.583, 2.873, 5.826], [0.832, 9.074, 6.488], [8.835, 1.495, 10.339], [8.568, 6.41, 7.048], [2.013, 9.983, 9.163], [7.041, 9.083, 8.043], [3.903, 4.361, 8.123], [7.851, 10.017, 18.113], [1.005, 6.893, 8.161], [4.42, 4.039, 6.609], [9.868, 6.897, 6.158], [5.803, 7.659, 11.725], [6.173, 10.38, 13.617], [9.535, 0.22, 5.479], [8.294, 2.97, 8.109], [0.268, 1.672, 12.134], [7.681, 10.101, 14.281], [8.001, 0.454, 6.012], [0.483, 0.132, 6.214], [3.167, 1.306, 6.035], [6.786, 10.088, 5.274], [8.024, 4.979, 6.425], [2.851, 3.569, 13.636], [7.821, 6.269, 10.76], [9.153, 5.666, 10.079], [7.524, 7.674, 7.29], [7.779, 2.079, 5.834], [0.487, 0.898, 7.661], [6.841, 8.987, 9.657], [2.057, 2.686, 14.74], [7.997, 10.326, 7.541], [5.934, 3.531, 6.816], [3.774, 6.914, 6.245], [8.196, 2.878, 9.74], [1.734, 1.668, 11.48], [10.048, 9.147, 14.541], [7.532, 3.424, 6.757], [2.379, 5.138, 13.716], [3.947, 5.738, 8.996], [5.308, 9.598, 5.885], [4.627, 8.132, 5.534], [0.841, 7.464, 6.637], [4.285, 0.281, 5.467], [6.714, 3.082, 10.336], [6.248, 10.208, 11.978], [9.164, 10.107, 12.193], [9.207, 1.25, 11.919], [4.343, 5.45, 5.781], [1.367, 6.806, 9.778], [6.277, 6.165, 11.177], [9.179, 4.074, 10.293], [8.064, 7.745, 13.405], [2.618, 2.84, 12.176], [2.611, 5.766, 9.897], [8.241, 2.162, 12.852], [1.712, 0.873, 5.403], [2.597, 6.145, 14.998], [5.74, 1.381, 13.895], [3.74, 3.075, 21.719], [3.907, 10.175, 19.613], [2.635, 10.099, 18.025], [8.941, 8.321, 23.674], [6.599, 8.345, 18.387], [10.238, 3.07, 23.302], [2.326, 8.322, 22.201], [4.99, 3.07, 23.303], [6.461, 10.07, 21.911], [1.818, 1.474, 16.25], [5.216, 9.232, 14.236], [8.99, 6.569, 21.716], [9.326, 10.064, 19.604], [8.94, 1.323, 23.673], [10.238, 6.57, 23.301], [10.239, 10.069, 23.302], [7.575, 1.32, 22.198], [1.093, 4.757, 17.768], [10.136, 1.622, 16.02], [9.353, 2.936, 19.747], [7.239, 1.521, 16.337], [8.99, 10.069, 21.716], [3.692, 8.323, 23.677], [6.884, 4.82, 18.097], [10.451, 8.384, 19.922], [3.691, 4.827, 23.678], [2.325, 4.823, 22.202], [3.814, 6.743, 19.54], [0.45, 6.704, 18.13], [0.882, 4.82, 23.724], [3.691, 1.324, 23.676], [8.941, 4.822, 23.674], [1.213, 6.572, 21.913], [1.914, 2.864, 17.819], [8.991, 3.071, 21.715], [6.134, 8.32, 23.722], [7.939, 6.643, 18.076], [6.463, 3.07, 21.913], [1.861, 10.071, 15.465], [4.989, 10.07, 23.303], [8.723, 3.097, 16.101], [5.199, 5.951, 18.206], [6.134, 1.32, 23.724], [7.718, 4.808, 19.998], [1.212, 3.071, 21.914], [1.212, 10.072, 21.914], [7.576, 4.82, 22.198], [5.381, 10.09, 17.954], [2.325, 1.322, 22.202], [9.352, 6.612, 19.572], [7.914, 8.289, 20.054], [7.575, 8.321, 22.199], [1.348, 8.509, 18.361], [3.291, 7.536, 17.66], [2.589, 1.178, 20.166], [3.74, 10.072, 21.718], [4.989, 6.57, 23.302], [6.461, 6.57, 21.911], [3.741, 6.573, 21.718], [5.108, 1.296, 19.763], [5.157, 8.294, 19.769], [0.883, 8.321, 23.726], [10.073, 4.379, 16.589], [4.211, 6.472, 15.255], [6.571, 1.3, 18.413], [2.743, 4.999, 19.739], [8.225, 3.058, 18.072], [0.883, 1.32, 23.726], [5.84, 7.832, 16.531], [6.134, 4.819, 23.724], [2.56, 8.328, 20.058], [4.27, 9.305, 10.425], [6.151, 5.306, 12.54], [1.806, 7.53, 14.853], [4.455, 3.587, 13.886], [5.316, 2.689, 15.688], [10.332, 4.674, 19.521], [3.855, 1.261, 16.292], [4.585, 6.819, 16.822], [10.367, 9.689, 17.742], [6.25, 3.034, 12.397], [3.584, 2.907, 19.394], [3.973, 9.524, 16.216], [10.34, 1.288, 19.578], [2.288, 5.3, 16.336], [6.105, 7.126, 14.164], [8.969, 10.354, 16.181], [7.811, 1.321, 20.045], [7.074, 4.366, 16.027], [5.541, 3.158, 18.018], [1.095, 8.882, 14.842]]}, "structure_after_r2SCAN": {"cell_angstrom": [10.5, 10.5, 29.0], "elements": "O Si O Si O O O O O O Si O Si O O O O Si O Si O O O Si O O Si O O O O Si Si Si O O Si O Si O O O O O O O Si Si Si O Si O Si Si O Si O O O O Si O Si Si O O O O O O Si O O Hf O O Hf Hf Hf Hf O Hf O O Hf O Hf Hf Hf Hf O Hf O O O Hf O O Hf Hf O O O O O O O O O O O Hf Hf O O O O O Hf O Hf Hf O Hf Hf O O O Hf O O O O O O O Hf O O O O O O O O O O Gd O O Be O Gd Gd Gd O O Gd Gd O O O Be", "tags": "0111001110100100101001000110011000001110001100011101000001111011111110112112122221121222211112211221122221221212112122212112111222211211111212111111111111111111111", "positions_angstrom": [[3.092, 1.121, 7.64], [8.806, 9.001, 13.322], [5.299, 5.788, 9.894], [5.766, 9.014, 10.862], [2.183, 6.984, 5.849], [3.866, 6.94, 7.89], [1.67, 1.972, 9.861], [1.847, 8.063, 10.686], [2.402, 0.13, 11.628], [9.058, 6.115, 8.558], [2.647, 9.453, 10.515], [5.565, 9.463, 7.482], [1.804, 0.98, 8.606], [0.063, 6.243, 10.583], [3.583, 2.873, 5.826], [0.832, 9.074, 6.488], [8.849, 1.453, 10.312], [8.568, 6.41, 7.048], [2.01, 9.979, 9.152], [7.041, 9.083, 8.043], [3.903, 4.361, 8.123], [7.803, 9.818, 18.01], [1.005, 6.893, 8.161], [4.42, 4.039, 6.609], [9.868, 6.897, 6.158], [5.783, 7.596, 11.688], [6.145, 10.244, 13.559], [9.535, 0.22, 5.479], [8.294, 2.97, 8.109], [0.258, 1.576, 12.135], [7.665, 9.943, 14.166], [8.001, 0.454, 6.012], [0.483, 0.132, 6.214], [3.167, 1.306, 6.035], [6.786, 10.088, 5.274], [8.024, 4.979, 6.425], [2.847, 3.546, 13.555], [7.826, 6.228, 10.746], [9.158, 5.631, 10.068], [7.524, 7.674, 7.29], [7.779, 2.079, 5.834], [0.487, 0.898, 7.661], [6.836, 8.944, 9.644], [2.085, 2.66, 14.682], [7.997, 10.326, 7.541], [5.934, 3.531, 6.816], [3.774, 6.914, 6.245], [8.206, 2.839, 9.726], [1.714, 1.624, 11.461], [10.048, 8.988, 14.383], [7.532, 3.424, 6.757], [2.353, 5.106, 13.598], [3.947, 5.738, 8.996], [5.308, 9.598, 5.885], [4.627, 8.132, 5.534], [0.841, 7.464, 6.637], [4.285, 0.281, 5.467], [6.715, 3.01, 10.304], [6.22, 10.15, 11.919], [9.141, 10.004, 12.082], [9.203, 1.154, 11.882], [4.343, 5.45, 5.781], [1.357, 6.79, 9.776], [6.283, 6.119, 11.144], [9.178, 4.038, 10.288], [8.068, 7.598, 13.275], [2.593, 2.809, 12.12], [2.622, 5.774, 9.905], [8.243, 2.038, 12.859], [1.712, 0.873, 5.403], [2.561, 6.071, 14.913], [5.667, 1.234, 13.844], [3.674, 2.834, 21.585], [3.857, 9.943, 19.491], [2.571, 9.815, 17.929], [8.874, 8.08, 23.539], [6.552, 8.156, 18.288], [10.171, 2.829, 23.168], [2.26, 8.081, 22.067], [4.923, 2.829, 23.169], [6.395, 9.829, 21.777], [1.771, 1.395, 16.114], [5.212, 9.069, 14.162], [8.924, 6.328, 21.582], [9.274, 9.863, 19.494], [8.874, 1.082, 23.539], [10.171, 6.328, 23.167], [10.172, 9.828, 23.168], [7.508, 1.079, 22.064], [0.99, 4.588, 17.669], [10.11, 1.492, 15.958], [9.269, 2.73, 19.617], [7.208, 1.333, 16.227], [8.923, 9.828, 21.582], [3.625, 8.082, 23.543], [6.845, 4.599, 17.99], [10.39, 8.174, 19.852], [3.625, 4.586, 23.543], [2.259, 4.582, 22.068], [3.77, 6.506, 19.432], [0.344, 6.516, 18.033], [0.816, 4.579, 23.59], [3.625, 1.082, 23.542], [8.875, 4.581, 23.54], [1.146, 6.331, 21.778], [1.855, 2.737, 17.683], [8.925, 2.83, 21.581], [6.068, 8.078, 23.587], [7.875, 6.415, 17.996], [6.396, 2.829, 21.779], [1.774, 10.042, 15.309], [4.922, 9.828, 23.168], [8.657, 2.914, 15.977], [5.129, 5.67, 18.118], [6.067, 1.079, 23.59], [7.637, 4.547, 19.892], [1.146, 2.83, 21.78], [1.146, 9.831, 21.779], [7.509, 4.579, 22.064], [5.328, 9.858, 17.832], [2.258, 1.081, 22.068], [9.29, 6.413, 19.47], [7.861, 8.073, 19.934], [7.508, 8.08, 22.064], [1.28, 8.273, 18.309], [3.248, 7.297, 17.579], [2.54, 0.934, 20.03], [3.674, 9.83, 21.584], [4.922, 6.328, 23.168], [6.395, 6.329, 21.777], [3.675, 6.332, 21.583], [5.065, 1.042, 19.641], [5.108, 8.061, 19.65], [0.817, 8.08, 23.591], [9.951, 4.214, 16.529], [4.176, 6.257, 15.225], [6.519, 1.078, 18.301], [2.643, 4.81, 19.624], [8.152, 2.84, 17.951], [0.817, 1.079, 23.592], [5.832, 7.581, 16.47], [6.067, 4.578, 23.59], [2.508, 8.078, 19.958], [4.248, 9.235, 10.386], [6.148, 5.232, 12.488], [1.934, 7.548, 14.772], [4.445, 3.535, 13.81], [5.224, 2.516, 15.622], [10.243, 4.472, 19.406], [3.774, 1.076, 16.283], [4.552, 6.593, 16.771], [10.311, 9.448, 17.669], [6.248, 2.947, 12.372], [3.53, 2.698, 19.256], [3.839, 9.294, 16.07], [10.264, 1.089, 19.436], [2.063, 5.238, 16.192], [6.133, 6.949, 14.17], [8.977, 10.185, 16.072], [7.754, 1.1, 19.927], [7.017, 4.187, 15.923], [5.513, 2.935, 17.939], [1.082, 8.822, 14.688]]}, "run_times": ["melt and quench of 2 cells with the learned potential PET-MAD, 64 runs (163 atoms): 2,070 to 7,181 s each on 4 vCPUs (AMD EPYC, Intel Xeon).", "r²SCAN relaxation in VASP, 127 runs (163 atoms): 736 to 7,932 s each on 16 vCPUs (AMD EPYC, Intel Xeon).", "HSE06 single point in VASP, 4 runs (163 atoms): 1,262 to 3,246 s each on 16 vCPUs (AMD EPYC)."]}